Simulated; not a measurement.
{"formula": "C16H14N6O", "space_group": "P-1", "property": "spin–orbit splittings at the band edges", "method": {"name": "r²SCAN with spin–orbit coupling", "program": "dft", "known_error": "In our tests on 11 semiconductors with no atom heavier than tellurium, r²SCAN's split-off energies were typically 5% under the measured ones (in Carrier and Wei, arXiv:cond-mat/0403409), while its gaps are usually too narrow, and its spin splittings have had only one test against measurement (Sakano et al., arXiv:1205.3005)."}, "notes": ["The bands, and so the gap, were made self-consistent with spin–orbit coupling, with no atom moved.", "The crystal has an inversion, which with time reversal keeps every level twofold, so no band's spins are split.", "Coordinates of k are in the reciprocal axes of the conventional cell.", "The remaining notes are on the crystal's structure and ground state.", "In a crystal of molecules, the gap in r²SCAN+rVV10 was typically 35 to 45% narrower than by G₀W₀ in our tests."], "structure": {"cell": {"a": 8.434, "b": 8.546, "c": 10.611, "alpha": 97.58, "beta": 91.41, "gamma": 109.47}, "sites": [["C", "2i", 0.0095, 0.4427, 0.2256], ["C", "2i", 0.0362, 0.6974, 0.7136], ["C", "2i", 0.0364, 0.1764, 0.9196], ["C", "2i", 0.0422, 0.3087, 0.4056], ["C", "2i", 0.1376, 0.5898, 0.2795], ["C", "2i", 0.174, 0.4538, 0.4582], ["C", "2i", 0.176, 0.7413, 0.2104], ["C", "2i", 0.1851, 0.1507, 0.8912], ["C", "2i", 0.2104, 0.1873, 0.7665], ["C", "2i", 0.2208, 0.5929, 0.395], ["C", "2i", 0.2663, 0.0412, 0.3254], ["C", "2i", 0.298, 0.579, 0.0452], ["C", "2i", 0.3862, 0.6211, 0.9405], ["C", "2i", 0.3903, 0.7852, 0.9316], ["C", "2i", 0.4189, 0.1527, 0.3795], ["C", "2i", 0.4687, 0.9375, 0.635], ["H", "2i", 0.0341, 0.8376, -0.003], ["H", "2i", 0.0294, 0.1998, 0.5556], ["H", "2i", 0.0581, 0.5609, 0.8637], ["H", "2i", 0.1367, 0.8109, 0.7551], ["H", "2i", 0.1439, 0.0537, 0.3166], ["H", "2i", 0.2345, 0.4594, 0.5509], ["H", "2i", 0.264, 0.111, 0.9523], ["H", "2i", 0.2653, 0.4675, 0.0896], ["H", "2i", 0.3134, 0.183, 0.7092], ["H", "2i", 0.3216, 0.7052, 0.4366], ["H", "2i", 0.3364, 0.8983, 0.6041], ["H", "2i", 0.439, 0.5432, 0.8794], ["H", "2i", 0.4431, 0.2804, 0.4234], ["H", "2i", 0.4498, 0.866, 0.8637], ["O", "2i", 0.0152, 0.8271, 0.5353], ["N", "2i", 0.0181, 0.7723, 0.184], ["N", "2i", 0.0871, 0.233, 0.7209], ["N", "2i", 0.2508, 0.7124, 0.0907], ["N", "2i", 0.2932, 0.8956, 0.2838], ["N", "2i", 0.3097, 0.8412, 0.023], ["N", "2i", 0.4551, 0.907, 0.3056]], "relaxed_in": "r²SCAN+rVV10", "starting_structure": "a measured one from the Crystallography Open Database"}, "values": {"r²SCAN_gap_without_the_coupling_eV": 3.98, "r²SCAN_gap_with_the_coupling_eV": 3.98, "valence_top_at": "Γ", "conduction_bottom_at": "near k = (−0.25, 0.35, 0.02)", "valence_spin_splitting_meV": 0, "valence_spin_splitting_coefficient_α_eV_Å": 0, "conduction_spin_splitting_meV": 0, "conduction_spin_splitting_coefficient_α_eV_Å": 0}, "ground_state": {"method": "r²SCAN+rVV10", "program": "dft", "energy_above_hull_meV_per_atom": 283, "magnetic_order": "none"}, "notes_on_the_results": {"notes": ["Without the coupling, neither edge is a threefold level that lies clear of the other bands, so no split-off energy is given."]}, "run_times": {"this_property": ["r²SCAN single point, 2 runs (74 atoms): 10 s (18 k-points) and 54 s (64 k-points) on 16 vCPUs.", "r²SCAN single point with band energies, 2 runs (74 atoms, 18 k-points): 21 s (bands at 38 k-points) and 22 s (bands at 64 k-points) on 16 vCPUs (AMD EPYC).", "r²SCAN+SOC single point with band energies (74 atoms, 18 k-points, with a search for the band edges over many further k-points): 28 s on 16 vCPUs (AMD EPYC).", "Together these used 36 vCPU-minutes."]}}